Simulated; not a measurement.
{"formula": "RbMgSbSe3", "space_group": "P2_1/m", "property": "orbital make-up of the electronic states", "method": {"name": "r²SCAN+rVV10, with Löwdin's projections of the states", "program": "our DFT code", "known_error": "In our tests on 61 crystals, our DFT code and VASP agreed within 0.05 eV on a centre and 1 point on a share nine times in ten, but another choice of orbitals often changes a share by 10 to 60% of itself, and typically moves a centre by 0.1 eV, or by 0.3 for an early metal's d and 0.7 for a metal's p."}, "notes": ["Our DFT code projects the states on free atoms' orbitals, made orthogonal by Löwdin's method, and our own script averages over energy, so counts and shares are approximate.", "A shell's centre is the mean energy of the middle 80% of its filled states, over all its element's atoms, and its marks are the means around their 10% and 90% points. Its count includes its share of the bonds, so a formally empty shell has one too.", "Energies are from the valence-band top, and states are counted down to −17 eV. A shell may have gaps between its marks, so its centre is a mean and needn't be a level. Weight in a distant band can pull a mark far out, and the centre too.", "The shares of the highest filled and the lowest empty state are means over any states that are degenerate with them. Those within 0.3 eV can differ, since a flatter band nearby can outweigh that state.", "The rest of the states lies in shells that aren't named, such as most elements' outer s, or in no orbital, as between the atoms. Most metals' empty p shells aren't projected on, so their neighbours' counts and shares take in part of that weight.", "These states are calculated without spin–orbit coupling, which would split Rb 4p, Sb 5p and Se 4p.", "The remaining notes are on the crystal's structure and ground state.", "The gap in r²SCAN+rVV10 is typically 20 to 30% too narrow, by our tests."], "values": {"filled_shells": {"Rb 4p": {"electrons_per_atom": 6.0, "centre_eV": -10.69, "lower_mark_eV": -10.8, "upper_mark_eV": -10.6}, "Sb 5s": {"electrons_per_atom": 1.9, "centre_eV": -7.89, "lower_mark_eV": -12.2, "upper_mark_eV": -0.5}, "Sb 5p": {"electrons_per_atom": 2.4, "centre_eV": null, "lower_mark_eV": null, "upper_mark_eV": -1.9}, "Se 4p": {"electrons_per_atom": 4.9, "centre_eV": -1.92, "lower_mark_eV": -4.0, "upper_mark_eV": -0.6}}, "shares_within_0.3_eV_of_the_valence_band_top_percent": {"Se 4p": 77, "Sb 5s": 15, "Sb 5p": 4, "the rest": 3}, "shares_within_0.3_eV_of_the_conduction_band_bottom_percent": {"Sb 5p": 61, "Se 4p": 20, "Sb 5s": 1, "the rest": 19}, "shares_of_the_highest_filled_state_percent": {"Se 4p": 80, "Sb 5s": 14, "Sb 5p": 3, "the rest": 3}, "shares_of_the_lowest_empty_state_percent": {"Sb 5p": 64, "Se 4p": 13, "the rest": 24}}, "structure": {"cell": {"a": 9.385, "b": 4.215, "c": 10.004, "beta": 106.12}, "sites": [["Rb", "2e", 0.1942, 0.25, 0.2329], ["Mg", "2e", 0.0944, 0.25, 0.6092], ["Sb", "2e", 0.662, 0.25, 0.1254], ["Se", "2e", 0.1315, 0.25, 0.8744], ["Se", "2e", 0.5545, 0.25, 0.8558], ["Se", "2e", 0.8098, 0.25, 0.4836]], "relaxed_in": "r²SCAN+rVV10", "starting_structure": "a calculated one from the Alexandria database"}, "ground_state": {"method": "r²SCAN+rVV10", "program": "our DFT code", "energy_above_hull_meV_per_atom": 44, "magnetic_order": "none"}, "notes_on_the_results": {"notes": ["Part of Sb 5p lies far down, among the s bands, which pull its lower mark down to −10.2 eV, and can pull its centre too, which comes out at −3.75 eV, so neither is given as a value.", "The highest energy at which Rb 4p holds most of the states is −10.58 eV, and the next band begins 1.60 eV above that."]}, "run_times": {"this_property": ["Our DFT code, r²SCAN+rVV10 single point with density of states (12 atoms, 54 k-points, 468-point k-mesh for the density of states): 54 s on 16 vCPUs (Intel Xeon)."]}}